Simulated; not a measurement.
{"formula": "NdRuAsO", "space_group": "P4/nmm", "property": "band gap", "method": {"name": "HSE06, without phonons or spin–orbit coupling", "program": "our DFT code", "known_error": "In our tests HSE06 closed several narrow gaps, of up to 0.3 eV, and an optical one of 0.75 eV. A zero can also be false where the real crystal has a lower symmetry."}, "notes": ["The calculation keeps the crystal's symmetry, so it could miss a gap that needs orbitals or charges to order, or atoms to pair.", "The remaining notes are on the crystal's structure and ground state.", "Nd is calculated as trivalent, with its 4f electrons held in the core, so their moment and levels are left out. Its PAW file is pslibrary's, regenerated with an added f projector that was set by agreement with VASP."], "values": {"band_gap_eV": 0.0}, "structure": {"origin_choice": 2, "cell": {"a": 4.089, "c": 8.388}, "sites": [["Nd", "2c", 0.25, 0.25, 0.3624], ["Ru", "2a", 0.75, 0.25, 0], ["As", "2c", 0.25, 0.25, 0.8455], ["O", "2b", 0.75, 0.25, 0.5]], "relaxed_in": "r²SCAN", "starting_structure": "a calculated one from the Materials Project"}, "ground_state": {"method": "r²SCAN", "program": "our DFT code", "energy_above_hull_meV_per_atom": 0, "band_gap_eV": 0.0, "magnetic_order_without_4f_moments": "none"}, "run_times": {"this_property": ["Our DFT code, HSE06 single point with band energies (8 atoms, 128 k-points, bands at 3 k-points): 67 s on 16 vCPUs (AMD EPYC).", "Our DFT code, HSE06 single point (8 atoms, 128 k-points): 19 s on 16 vCPUs (AMD EPYC).", "Together these used 23 vCPU-minutes."]}}